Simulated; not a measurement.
{"formula": "La5Fe2Bi", "space_group": "Fmmm", "property": "relaxed structure and formation energy", "method": {"name": "r²SCAN", "program": "dft", "known_error": "On magnetic metals in our tests, it missed measured formation enthalpies by 0.08 eV per atom and volumes by 2% on average. Its competing phases and elements may have used any of our builds. Put on one zero, their energies agreed within 0.13 meV per atom in nine of ten, but about one magnetic run in fifty ended in another state."}, "notes": ["DFT took every step of the relaxation. No distortion of lower symmetry was looked for, except any that an order of spins or orbitals brings, so the crystal may be unstable against one.", "The values with spin–orbit coupling rest on a further run, with no atom moved and the spins started along c. All the others leave it out.", "The hull is built from a list of measured and predicted phases of these elements, in the same method. Most of those were relaxed by a learned potential and then loosely by DFT, which in a few left the potential's cell as it was.", "In our tests the cohesive energies of 22 transition metals missed by 0.4 eV per atom on average, and a compound carries its elements' errors in proportion.", "Without spin–orbit coupling, which lowers free atoms of Tl, Pb, Bi and Po, the cohesive energy is too high.", "The states at the Fermi level are averaged over about 0.1 eV.", "A label such as La1 counts that element's sites, in the structure's order.", "The formation energy is relative to double hcp La, ferromagnetic bcc Fe and rhombohedral Bi.", "Our list of phases has no other structure of this formula, so none was compared.", "r²SCAN puts the magnetic metals Cr, Fe and Co too low in energy beside many of their compounds, so one that has been made can seem unstable, most of all where that element is among its competing phases. In our tests, the formation energies of CoSb, Co₂P, Zr₂Co, HfCo₂, FeGe, FeSi and Cr₃Si lay about 0.1 to 0.2 eV per atom above measured ones, but those of Pt's alloys with Cr or Fe (CrPt₃, FePt, FePt₃ and Fe₃Pt) lay about as far below.", "r²SCAN can give a metal moments that are too large, or that the real one lacks, and can choose the wrong order."], "structure": {"cell": {"a": 11.469, "b": 11.614, "c": 14.637}, "sites": [["La", "8e", 0.25, 0.25, 0], ["La", "16m", 0, 0.1596, 0.1277], ["La", "16n", 0.1627, 0, 0.3563], ["Fe", "8g", 0.1463, 0, 0], ["Fe", "8h", 0, 0.392, 0], ["Bi", "8f", 0.25, 0.25, 0.25]], "relaxed_in": "r²SCAN", "before_relaxation": {"source": "a guess, made by putting other elements into a known structure and scaling its cell", "space_group": "I4/mcm", "cell": {"a": 8.122, "c": 14.186}, "sites": [["La", "4c", 0, 0, 0], ["La", "16l", 0.1581, 0.6581, 0.1303], ["Fe", "8h", 0.3543, 0.8543, 0], ["Bi", "4a", 0, 0, 0.25]]}}, "values": {"formation_energy_eV_per_atom": -0.213, "energy_above_hull_meV_per_atom": 131, "cohesive_energy_eV_per_atom": 4.12, "band_gap_eV": 0.0, "states_at_fermi_level_per_eV_per_atom": 0.61, "unenhanced_sommerfeld_coefficient_mJ_per_K2_per_mol_of_atoms": 1.44, "density_g_per_cm3": 6.92, "volume_Å3_per_atom": 30.46, "magnetic_order": "antiferromagnetic", "kind_of_order_is_decided_in_this_method": true, "net_moment_μB_per_formula_unit": 0.0, "formation_energy_with_spin_orbit_eV_per_atom": -0.206, "band_gap_with_spin_orbit_eV": 0.0, "states_at_fermi_level_with_spin_orbit_per_eV_per_atom": 0.62, "dimensions_of_bonding": 3, "is_polar": false, "nearest_neighbours_Å": {"Fe–Fe": 2.51, "La–Fe": 3.04, "La–Bi": 3.44}, "neighbours": {"La1": "4 Fe (2 at 3.14 and 2 at 3.31 Å), 8 La (4 at 3.58 and 4 at 3.72 Å) and 2 Bi at 3.66 Å", "La2": "3 Fe (2 at 3.12 and 1 at 3.28 Å), 2 Bi at 3.54 Å and 4 La (2 at 3.58, 1 at 3.71 and 1 at 3.74 Å)", "La3": "3 Fe (1 at 3.04 and 2 at 3.08 Å), 2 Bi at 3.44 Å and 4 La (1 at 3.70, 2 at 3.72 and 1 at 3.73 Å)", "Fe1": "8 La (2 at 3.04, 4 at 3.12 and 2 at 3.14 Å) and 1 Fe at 3.36 Å", "Fe2": "1 Fe at 2.51 Å and 8 La (4 at 3.08, 2 at 3.28 and 2 at 3.31 Å)", "Bi": "10 La (4 at 3.44, 4 at 3.54 and 2 at 3.66 Å)"}, "lowest_mixture_of_other_formulas": [{"formula": "La2Bi", "space_group": "I4/mmm", "share_of_atoms": 0.375, "formation_energy_eV_per_atom": -0.917, "structure_is_from": "the Materials Project"}, {"formula": "La", "share_of_atoms": 0.375}, {"formula": "Fe", "share_of_atoms": 0.25}], "energy_above_that_mixture_meV_per_atom": 131, "lower_form_from_a_second_start": {"space_group": "I4/mcm", "cell": {"a": 8.218, "c": 14.453}, "sites": [["La", "4c", 0, 0, 0], ["La", "16l", 0.1683, 0.6683, 0.1354], ["Fe", "8h", 0.3916, 0.8916, 0], ["Bi", "4a", 0, 0, 0.25]]}}, "notes_on_the_results": {"notes": ["The crystal's relaxation began in space group I4/mcm with 16 atoms in the primitive cell, and didn't keep that symmetry.", "Started from a learned potential's guess instead, DFT relaxes the crystal into another form, with space group I4/mcm and 30.50 Å³ per atom, which is 8 meV per atom lower, and which the energy above the hull doesn't count. That form is antiferromagnetic, with moments of up to 2.73 μB within atomic spheres.", "Neighbours in that form: La1 has 4 Fe at 3.34 Å, 2 Bi at 3.61 Å and 8 La at 3.63 Å. La2 has 3 Fe (2 at 3.04 and 1 at 3.25 Å), 2 Bi at 3.48 Å and 5 La (2 at 3.63, 1 at 3.82 and 2 at 3.91 Å). Fe has 1 Fe at 2.52 Å and 8 La (4 at 3.04, 2 at 3.25 and 2 at 3.34 Å). Bi has 10 La (8 at 3.48 and 2 at 3.61 Å).", "The other values and the later notes are of the crystal, and not of that form."]}, "run_times": {"relaxation_and_ground_state": ["The learned potential PET-OMat, first guess at the structure, which DFT may not use (16 atoms): 9 s on 4 vCPUs (AMD EPYC).", "r²SCAN single point, 6 runs (16 atoms, spin-polarised): from 58 s (3×3×3 k-mesh) to 6.6 min (75 k-points, light settings) on 4 vCPUs (AMD EPYC), summing to 17 min.", "r²SCAN single point (16 atoms, 108 k-points, spin-polarised, light settings): 26 s on 16 vCPUs (AMD EPYC).", "r²SCAN relaxation, 8 runs (spin-polarised): from 32 s (16 atoms, 75 k-points, 7 steps) to 5.8 min (32 atoms, 48 k-points, 12 steps) on 16 vCPUs (AMD EPYC), summing to 20 min.", "r²SCAN single point, 6 runs (16 atoms, light settings): from 19 s (75 k-points) to 87 s (75 k-points, spin-polarised) on 4 vCPUs (AMD EPYC), summing to 5.1 min.", "r²SCAN single point, 36 runs (spin-polarised): from 9 s (16 atoms, 75 k-points, light settings) to 2.8 min (32 atoms, 108 k-points) on 16 vCPUs, summing to 31 min.", "r²SCAN single point with band energies (32 atoms, 108 k-points, bands at 70 k-points, spin-polarised): 2.5 min on 16 vCPUs (AMD EPYC).", "r²SCAN single point with density of states (32 atoms, 3×3×3 k-mesh, 6×6×6 k-mesh for the density of states, spin-polarised): 2.6 min on 16 vCPUs (Intel Xeon).", "r²SCAN+SOC single point with density of states (32 atoms, 3×3×3 k-mesh, 6×6×6 k-mesh for the density of states): 12 min on 16 vCPUs (Intel Xeon).", "Together these used 20 vCPU-hours."]}}